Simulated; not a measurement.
{"formula": "MgHgCd2Se4", "space_group": "I-42m", "property": "point defect", "of": {"defect": "Cd on Hg's site"}, "method": {"name": "r²SCAN+rVV10 supercell at one k-point, searched from several starting structures in PBEsol, corrected for its size, and set against HSE06's band edges", "program": "VASP 6.6.1, with our DFT code for the band edges and the permittivity, and pydefect 0.10.1 for the correction", "known_error": "This sort of defect wasn't checked systematically, but donors' levels deeper than 0.1 eV were 0.4 eV from measured ones on average, and anion vacancies' 0.6 eV; formation energies were 0.5 eV off for Schottky and Frenkel pairs, nearly all in halides, and a like calculation of neutral oxygen vacancies was 0.8 eV off."}, "notes": ["Charges from +2 to −2 were calculated, in a supercell of 48 atoms whose images lie 11.3 Å apart. There, at one k-point, VASP relaxed 13 defect structures with PBEsol, and then, with r²SCAN+rVV10, the best at each charge that the defect held. A relaxation stops, often at its first step in the second functional, once it is predicted to gain under 4 meV more in the first or 8 meV in the second, and that gain is counted. One that runs out of steps may have up to 50 meV left. The size correction (after Kumagai and Oba) uses a static permittivity of 10.7 to 11.7 by axis.", "An electron that might trap itself beside it wasn't sought. Only the nearest neighbours are listed, so longer bonds may be left out.", "The remaining notes are on the crystal's structure and ground state.", "Without spin–orbit coupling, a narrow gap in r²SCAN+rVV10 of a compound of Sb, Te, Hg or Tl can be too wide as well as too narrow.", "With spin–orbit coupling a gap in r²SCAN+rVV10 is usually too narrow, so it needn't be nearer the real one than the gap without."], "values": {"host_band_gap_eV": 1.61, "stable_charges": [0], "transition_levels": [], "formation_energy_with_fermi_level_at_valence_band_top_eV": {"+2": 0.81, "0": -0.08}, "formation_energy_with_fermi_level_in_mid_gap_eV": -0.08, "growth_for_these_energies": {"favours_the_defect": "most", "chemical_potentials_from_elements_at_0_K_eV": {"Cd": -0.95, "Hg": 0.0}, "in_equilibrium_with": ["the phases into which the crystal would decompose, in its place", "solid CdSe from the Materials Project", "solid MgSe from the Materials Project"]}}, "structure": {"cell": {"a": 6.058, "c": 12.169}, "sites": [["Mg", "2a", 0, 0, 0], ["Hg", "2b", 0, 0, 0.5], ["Cd", "4d", 0, 0.5, 0.25], ["Se", "8i", 0.2423, 0.2423, 0.1232]], "relaxed_in": "r²SCAN+rVV10", "starting_structure": "a calculated one from the Alexandria database"}, "ground_state": {"method": "r²SCAN+rVV10", "program": "our DFT code", "energy_above_hull_meV_per_atom": 18, "magnetic_order": "none"}, "notes_on_the_results": {"notes": ["Aligned by the mean electrostatic potential, HSE06's valence-band top lies 0.28 eV below r²SCAN+rVV10's, and its conduction-band bottom 0.22 eV above r²SCAN+rVV10's, whose gap is 1.10 eV with the supercell's settings. These values leave out spin–orbit coupling, which narrows the ground state's gap by 0.10 eV. Unless it is said below, a deep level stays put while those edges move, so its depth changes by that edge's shift.", "The defect is neutral at every Fermi level, with no level in the gap. No positive state was found to be stable in the gap (though the crossing (+2/0) lies only 0.45 eV inside the valence band).", "At a charge of 0, it has 4 Se at 2.65 Å, where Hg had 4 Se at 2.67 Å.", "These energies put the crystal 18 meV per atom above its competing phases, which is within the functional's error, so the chemical potentials are those at which those phases coexist.", "When neutral it costs about nothing, so it mixes freely with the host."]}, "run_times": {"this_property": ["Our DFT code, r²SCAN single point, 2 runs (8 atoms): 10 s (75 k-points) and 16 s (200 k-points) on 4 vCPUs (Intel Xeon).", "Our DFT code, r²SCAN single point with band energies, 3 runs (8 atoms, 75 k-points): from 11 s (bands at 3 k-points) to 28 s (bands at 49 k-points) on 4 vCPUs (Intel Xeon), summing to 54 s.", "Our DFT code, HSE06 single point (8 atoms, 75 k-points): 32 s on 16 vCPUs (Intel Xeon).", "Our DFT code, r²SCAN DFPT Γ-point phonons, permittivity and Born charges with their ground state (8 atoms, 5×5×5 k-mesh, 10×10×10 k-mesh for the field's response in a reduced basis): 21 min on 16 vCPUs (Intel Xeon).", "pydefect, finite-size charge corrections, 14 runs: 2 to 4 s each on 4 vCPUs (AMD EPYC), summing to 32 s.", "Its runs, timed or not, include those on the perfect crystal, and any on an element, but not those behind its hull of competing phases."]}}